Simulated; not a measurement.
{"formula": "Au2O3", "space_group": "Fdd2", "property": "point defect", "of": {"defect": "interstitial H"}, "method": {"name": "HSE06 supercell at one k-point, with the atoms held where r²SCAN left them after a search in PBEsol, and corrected for its size", "program": "VASP 6.6.1, with our DFT code for the band gap and the permittivities, and pydefect 0.10.1 for the correction", "known_error": "This sort of defect wasn't checked systematically, but donors' levels deeper than 0.1 eV were 0.3 eV from measured ones on average, and anion vacancies' 0.5 eV."}, "notes": ["Charges from +1 to −1 were calculated, in a supercell of 80 atoms whose images lie 10.5 Å apart. There, at one mean-value k-point, away from Γ, VASP relaxed 13 defect structures with PBEsol, and then, with r²SCAN, the best at each charge that the defect held. A relaxation stops, often at its first step in the second functional, once it is predicted to gain under 4 meV more in the first or 8 meV in the second, and that gain is counted. One that runs out of steps may have up to 50 meV left. The size correction (after Kumagai and Oba) uses a static permittivity of 6.1 to 11.2 by axis.", "Only its likeliest places were calculated, so a lower one may have been missed. Only the nearest neighbours are listed, so longer bonds may be left out.", "The remaining notes are on the crystal's structure and ground state.", "In our tests on compounds of Rh, Ir, Pd, Pt or Au with oxygen or a halogen, the gap in r²SCAN was typically 30 to 50% narrower than HSE06's, which may itself be too wide."], "caution": "Some of these results are doubtful; see the notes after them.", "structure": {"cell": {"a": 10.539, "b": 12.871, "c": 3.907}, "sites": [["Au", "16b", 0.1168, 0.2045, 0], ["O", "8a", 0, 0, 0.0648], ["O", "16b", 0.0188, 0.3321, 0.1348]], "relaxed_in": "r²SCAN", "starting_structure": "a measured one from the Crystallography Open Database"}, "values": {"host_band_gap_eV": 2.52, "stable_charges": [1, 0], "further_charges_may_be_stable": true, "transition_levels": [{"charges": "+1/0", "above_valence_band_eV": 1.77, "below_conduction_band_eV": 0.74}]}, "ground_state": {"method": "r²SCAN", "program": "our DFT code", "energy_above_hull_meV_per_atom": 0, "magnetic_order": "none"}, "notes_on_the_results": {"notes": ["VASP then ran HSE06 on three of the defect's structures and on the perfect cell, with the atoms held. Those are the states that were stable in r²SCAN or might become so, and the hybrid hasn't tested any other charge. The valence-band top is the perfect cell's highest level, moved by r²SCAN's step from its k-point to the true top, and the gap of 2.5 eV is HSE06's by our DFT code. These values leave out spin–orbit coupling, which narrows the ground state's gap by 0.02 eV.", "As the Fermi level rises through the gap, the defect's charge goes from +1 to 0. (+1/0) lies 1.77 eV above the valence-band top and 0.74 eV below the conduction-band bottom. No negative state was found to be stable in the gap (but no starting structure put a second electron into the first one's distortion).", "Counting from the valence-band top, the study from r²SCAN's energies, in the same gap, has (+1/0) at 1.86 eV. That study's energy at a charge of 0 isn't plain r²SCAN's, whose self-interaction tends to spread a carrier. The trapped electron's energy is taken from its orbital, as calculated in the same structure without that carrier. Not all of that study's levels are settled.", "At a charge of +1, it has 1 O at 1.00 Å. At a charge of 0, with one unpaired electron and 53% of the atoms' spin on one Au, it has 1 O at 0.98 Å.", "With self-interaction taken out, the study in r²SCAN traps an electron 0.65 eV from the conduction-band bottom, at a charge of 0. Methods can differ by half an eV or more on such a carrier, even on one structure.", "HSE06 often makes so wide a gap too narrow, by a few tenths of an eV or, in the widest, by over 2 eV, so levels may lie further from one edge or both than is given, and one just inside the true gap may be missed."]}, "run_times": {"this_property": ["Our DFT code, r²SCAN single point (10 atoms, 81 k-points): 7 s on 4 vCPUs (AMD EPYC).", "Our DFT code, HSE06 single point with band energies (10 atoms, 162 k-points, bands at 3 k-points): 98 s on 16 vCPUs (AMD EPYC).", "Our DFT code, r²SCAN single point with band energies (10 atoms, 192 k-points, bands at 4 k-points): 13 s on 4 vCPUs (AMD EPYC).", "Our DFT code, r²SCAN DFPT Γ-point phonons, permittivity and Born charges with their ground state (10 atoms, 160 k-points, further k-points of its own for the field's response): 37 s on 16 vCPUs (AMD EPYC).", "pydefect, finite-size charge corrections, 21 runs: 2 to 4 s each on 4 vCPUs (AMD EPYC), summing to 55 s.", "Its runs, timed or not, include those on the perfect crystal, and the semilocal search for the defect's structures."]}}